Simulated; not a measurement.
{"formula": "Zr2Mn3Ir", "space_group": "R-3m", "property": "orbital make-up of the electronic states", "method": {"name": "r²SCAN, with Löwdin's projections of the states", "program": "our DFT code", "known_error": "In our tests on 61 crystals, our DFT code and VASP agreed within 0.05 eV on a centre and 1 point on a share nine times in ten, but another choice of orbitals often changes a share by 10 to 60% of itself, and typically moves a centre by 0.1 eV, or by 0.3 for an early metal's d and 0.7 for a metal's p."}, "notes": ["Our DFT code projects the states on free atoms' orbitals, made orthogonal by Löwdin's method, and our own script averages over energy, so counts and shares are approximate.", "A shell's centre is the mean energy of the middle 80% of its filled states, over all its element's atoms, and its marks are the means around their 10% and 90% points. Its count includes its share of the bonds, so a formally empty shell has one too.", "Energies are from the Fermi level, and states are counted down to −12 eV, or −17 for Zr 4d. A shell may have gaps between its marks, so its centre is a mean and needn't be a level. Weight in a distant band can pull a mark far out, and the centre too.", "Densities of states are of both spins, and are converged to about 5%, except beside narrow peaks and in dips. Those at the Fermi level are averaged over about 0.1 eV, so beside a steep edge they take in its tail.", "The rest of the states lies in shells that aren't named, such as most elements' outer s, or in no orbital, as between the atoms. Most metals' empty p shells aren't projected on, so their neighbours' counts and shares take in part of that weight.", "These states are calculated without spin–orbit coupling, which would split Ir 5d.", "The remaining notes are on the crystal's structure and ground state.", "r²SCAN can give a metal moments that are too large, or that the real one lacks, and can choose the wrong order.", "r²SCAN's large moments on Mn made several metals' volumes over 5% too large in our tests."], "caution": "The crystal's structure or ground state is in some doubt; see the notes after the results.", "values": {"filled_shells": {"Zr 4d": {"electrons_per_atom": 3.2, "centre_eV": -2.1, "lower_mark_eV": -4.6, "upper_mark_eV": -0.3}, "Mn 3d": {"electrons_per_atom": 5.6, "centre_eV": -2.84, "lower_mark_eV": -4.4, "upper_mark_eV": -0.9}, "Ir 5d": {"electrons_per_atom": 8.0, "centre_eV": -3.34, "lower_mark_eV": -4.7, "upper_mark_eV": -1.5}}, "states_at_the_fermi_level_per_eV_per_atom": 0.8, "mean_states_per_eV_per_atom_in_ranges_from_the_fermi_level": {"−1.5 to 0 eV": 0.89, "−0.3 to 0 eV": 0.88, "0 to 0.3 eV": 0.71, "0 to 1.5 eV": 0.99}, "shares_at_the_fermi_level_percent": {"Zr 4d": 40, "Mn 3d": 35, "Ir 5d": 6, "the rest": 19}, "states_at_the_fermi_level_per_eV_per_atom_of_its_element": {"Zr 4d": 0.96, "Mn 3d": 0.56, "Ir 5d": 0.26}}, "structure": {"cell": {"a": 5.131, "c": 12.894}, "sites": [["Zr", "6c", 0, 0, 0.3746], ["Mn", "9d", 0.5, 0, 0.5], ["Ir", "3a", 0, 0, 0]], "relaxed_in": "r²SCAN", "starting_structure": "a calculated one from the Alexandria database"}, "ground_state": {"method": "r²SCAN", "program": "our DFT code", "energy_above_hull_meV_per_atom": 0, "magnetic_order": "ferrimagnetic", "kind_of_order_is_decided_in_this_method": false}, "notes_on_the_results": {"notes": ["Within 1.5 eV of the Fermi level the density of states, per eV and atom and averaged over about 0.1 eV, is highest (1.19) at −1.40 eV. Within 1.5 eV of the Fermi level it is lowest (0.63) at −0.70 eV.", "The remaining notes are on the crystal's structure and ground state.", "The magnetic order is undecided, since the lowest states are too close to rank with confidence.", "In its magnetic order, a distortion strains the crystal by up to 1.7%, which is averaged out in the structure that is given."]}, "run_times": {"this_property": ["Our DFT code, r²SCAN single point with density of states (6 atoms, 648 k-points, 3,840-point k-mesh for the density of states, spin-polarised): 70 s on 16 vCPUs (AMD EPYC)."]}}